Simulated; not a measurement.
{"formula": "NbTeSeI2", "space_group": "C2/m", "property": "one free layer's structure and bands, and the energy to peel it off the crystal", "method": {"name": "r²SCAN+rVV10, with HSE06 for the gap that is marked so", "program": "dft", "known_error": "In our tests its exfoliation energies lay within the wide scatter of measurements for three crystals and 35% under the one measurement for a fourth, the gaps of 11 monolayers were on average a fifth narrower than tunnelling spectra give on a substrate (which itself narrows them), and the ionisation energies of three dichalcogenides were within 0.15 eV of the usual values on a substrate, so that with the narrow gaps their affinities came out 0.4 to 0.6 eV too large, while wide-gap BN's ionisation energy was 1.5 eV too small. Those tests were all without HSE06."}, "notes": ["Here k is in the reciprocal vectors of the layer's cell.", "The layer's other figures leave out spin–orbit coupling.", "The shortest contact between the crystal's layers is Te–Te.", "The layer was relaxed with about 14 Å of vacuum between its images, keeping its symmetry, and wasn't tested for distortions or unstable vibrations. Its cell is converged to about 0.3% by its stress, with any steps made between relaxations in fixed cells.", "The space group and the ground state are the bulk crystal's, as are the sizes of the errors in the later notes, though their warnings about the method hold for the layer too."], "caution": "Some of these results are doubtful; see the notes after them.", "values": {"exfoliation_energy_meV_per_Å2": 15.6, "exfoliation_energy_meV_per_atom": 69, "layer_band_gap_eV": 1.3, "layer_gap_is_direct": null, "layer_least_direct_gap_eV": 1.36, "layer_least_direct_gap_at": "a point near k = (0.35, −0.35)", "layer_band_gap_hse06_eV": 1.91, "layer_band_gap_with_spin_orbit_eV": 1.28, "layer_ionisation_energy_eV": 5.13, "layer_electron_affinity_eV": 3.83, "layer_magnetic_order": "none", "layer_thickness_between_outermost_nuclei_Å": 4.81, "layer_strain_when_freed_percent": 0.0, "layer_spacing_in_the_crystal_Å": 7.16, "shortest_contact_between_layers_Å": 4.1}, "structure": {"free_layer": {"layer_group_in_its_standard_setting": "c2/m11", "cell": {"a": 7.13, "b": 7.13, "gamma": 119.48}, "columns": ["element", "x", "y", "height_Å"], "atoms": [["Nb", 0.1211, 0.8789, 0.0], ["Nb", 0.8789, 0.1211, 0.0], ["Te", 0.9805, 0.9805, -2.403], ["Te", 0.0195, 0.0195, 2.403], ["Se", 0.7199, 0.7199, -0.79], ["Se", 0.2801, 0.2801, 0.79], ["I", 0.1128, 0.5236, -1.647], ["I", 0.5236, 0.1128, -1.647], ["I", 0.4764, 0.8872, 1.647], ["I", 0.8872, 0.4764, 1.647]], "relaxed_in": "r²SCAN+rVV10"}, "bulk_crystal": {"cell": {"a": 7.186, "b": 12.318, "c": 7.782, "beta": 112.98}, "sites": [["Nb", "4g", 0, 0.121, 0], ["Te", "4i", 0.166, 0, 0.3374], ["Se", "4i", 0.3262, 0, 0.1081], ["I", "8j", 0.2217, 0.2059, 0.7708]], "relaxed_in": "r²SCAN+rVV10", "starting_structure": "a calculated one, made by putting other elements into a structure from the Materials Project or the Crystallography Open Database and relaxing it with the learned potential PET-OMat"}}, "ground_state": {"method": "r²SCAN+rVV10", "program": "dft", "energy_above_hull_meV_per_atom": 15, "magnetic_order": "none"}, "notes_on_the_results": {"notes": ["The layer's gap comes out indirect, with its valence top at a point near k = (0.26, −0.25) and its conduction bottom at k = (0.5, −0.5), but by under 0.1 eV, too little for the method to settle.", "In HSE06, by the DFT code, at the same positions and without spin–orbit coupling, the layer's gap is 1.91 eV, direct or nearly so. The crystal's gap in HSE06 is 1.24 eV.", "In the DFT code's r²SCAN+rVV10, the layer's gap is 1.28 eV with spin–orbit coupling and 1.30 eV without.", "The remaining notes are on the crystal's structure and ground state.", "At its size, the gap in r²SCAN+rVV10 is typically 20 to 40% too narrow, by our tests, and can be under half the real one."]}, "run_times": {"this_property": ["r²SCAN+rVV10 single point, 6 runs (10 atoms, 150 k-points): 13 to 26 s each on 16 vCPUs (Intel Xeon), summing to 1.9 min.", "r²SCAN+rVV10 single point, 3 runs (10 atoms, cell with vacuum): from 12 s (25 k-points) to 18 s (16 k-points) on 4 vCPUs (Intel Xeon), summing to 43 s.", "r²SCAN+rVV10 relaxation in a fixed cell, 3 runs (10 atoms, 25 k-points, cell with vacuum): from 9 s to 16 s (both of those: 5 steps) on 16 vCPUs (Intel Xeon), summing to 38 s.", "r²SCAN+rVV10 single point with band energies, 6 runs (10 atoms, cell with vacuum): from 10 s (16 k-points, bands at 17 k-points) to 21 s (12 k-points, bands at 62 k-points) on 16 vCPUs (Intel Xeon), summing to 94 s.", "HSE06 single point with band energies (10 atoms, 12 k-points, bands at 6 k-points, cell with vacuum): 22 s on 32 vCPUs (Intel Xeon).", "HSE06 single point with band energies (10 atoms, 63 k-points, bands at 4 k-points): 33 s on 16 vCPUs (Intel Xeon).", "r²SCAN+rVV10+SOC single point with band energies (10 atoms, 9 k-points, bands at 12 k-points, cell with vacuum): 29 s on 16 vCPUs (Intel Xeon).", "Together these used 96 vCPU-minutes."]}}